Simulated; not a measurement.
{"formula": "SnS", "space_group": "Cmcm", "property": "one free layer's structure and bands, and the energy to peel it off the crystal", "method": {"name": "r²SCAN+rVV10, with HSE06 for the gap that is marked so", "program": "dft", "known_error": "In our tests its exfoliation energies lay within the wide scatter of measurements for three crystals and 35% under the one measurement for a fourth, the gaps of 11 monolayers were on average a fifth narrower than tunnelling spectra give on a substrate (which itself narrows them), and the ionisation energies of three dichalcogenides were within 0.15 eV of the usual values on a substrate, so that with the narrow gaps their affinities came out 0.4 to 0.6 eV too large, while wide-gap BN's ionisation energy was 1.5 eV too small. Those tests were all without HSE06."}, "notes": ["The layer's other figures leave out spin–orbit coupling.", "The layer was relaxed with about 14 Å of vacuum between its images, keeping its symmetry, and wasn't tested for distortions or unstable vibrations. Its cell is converged to about 0.3% by its stress, with any steps made between relaxations in fixed cells.", "The space group and the ground state are the bulk crystal's, as are the sizes of the errors in the later notes, though their warnings about the method hold for the layer too.", "The remaining notes are on the crystal's structure and ground state.", "A real form can lie above another if it is made at high pressure or temperature. DFT can also misrank two forms, as r²SCAN puts rutile above anatase, and hcp Co above bcc."], "caution": "Some of these results are doubtful; see the notes after them.", "structure": {"free_layer": {"layer_group_in_its_standard_setting": "p4/nmm", "cell": {"a": 4.054, "b": 4.054, "gamma": 90.0}, "columns": ["element", "x", "y", "height_Å"], "atoms": [["Sn", 0.5, 0.5, -1.48], ["Sn", 0.0, 0.0, 1.48], ["S", 0.0, 0.0, -1.066], ["S", 0.5, 0.5, 1.066]], "relaxed_in": "r²SCAN+rVV10"}, "bulk_crystal": {"cell": {"a": 4.062, "b": 11.566, "c": 4.063}, "sites": [["Sn", "4c", 0, 0.1251, 0.25], ["S", "4c", 0, 0.3476, 0.25]], "relaxed_in": "r²SCAN+rVV10", "starting_structure": "a calculated one from the Materials Project"}}, "values": {"exfoliation_energy_meV_per_Å2": 30.6, "exfoliation_energy_meV_per_atom": 126, "layer_band_gap_eV": 1.72, "layer_gap_is_direct": null, "layer_least_direct_gap_eV": 1.76, "layer_least_direct_gap_at": "Γ", "layer_band_gap_hse06_eV": 2.08, "layer_band_gap_with_spin_orbit_eV": 1.71, "layer_ionisation_energy_eV": 4.76, "layer_electron_affinity_eV": 3.04, "layer_magnetic_order": "none", "layer_thickness_between_outermost_nuclei_Å": 2.96, "layer_strain_when_freed_percent": -0.2, "layer_spacing_in_the_crystal_Å": 5.78, "shortest_contact_between_layers_Å": 3.54}, "ground_state": {"method": "r²SCAN+rVV10", "program": "dft", "energy_above_hull_meV_per_atom": 23, "magnetic_order": "none"}, "notes_on_the_results": {"notes": ["The layer's gap comes out indirect, with its valence top at a point 0.8 of the way from Γ to X and its conduction bottom at Γ, but by under 0.1 eV, too little for the method to settle.", "In HSE06, by the DFT code, at the same positions and without spin–orbit coupling, the layer's gap is 2.08 eV, direct or nearly so. The crystal's gap in HSE06 is 0.56 eV.", "In the DFT code's r²SCAN+rVV10, the layer's gap is 1.71 eV with spin–orbit coupling and 1.72 eV without.", "The shortest contact between the crystal's layers is Sn–Sn, which may be partly a chemical bond, unlike those in the van der Waals crystals of our tests.", "The remaining notes are on the crystal's structure and ground state.", "The crystal lies 23 meV per atom above another structure of this formula, a measured one (COD 8104281) in space group Pnma.", "In r²SCAN+rVV10, a gap as narrow as this crystal's is often half the real one, or less."]}, "run_times": {"this_property": ["r²SCAN+rVV10 single point, 9 runs (4 atoms): from 5 s (36 k-points, cell with vacuum) to 12 s (448 k-points) on 4 vCPUs (AMD EPYC), summing to 72 s.", "r²SCAN+rVV10 relaxation in a fixed cell, 3 runs (4 atoms, 64 k-points, cell with vacuum): from 20 s (3 steps) to 22 s (5 steps) on 4 vCPUs (AMD EPYC), summing to 64 s.", "r²SCAN+rVV10 single point with band energies, 8 runs (4 atoms, cell with vacuum): from 5 s (32 k-points, bands at 10 k-points) to 9 s (32 k-points, bands at 42 k-points) on 4 vCPUs (AMD EPYC), summing to 54 s.", "HSE06 single point with band energies, 2 runs (4 atoms): 32 s (36 k-points, bands at 8 k-points) and 97 s (300 k-points, bands at 5 k-points) on 16 vCPUs.", "r²SCAN+rVV10+SOC single point with band energies (4 atoms, 32 k-points, bands at 13 k-points, cell with vacuum): 27 s on 4 vCPUs (AMD EPYC).", "Together these used 49 vCPU-minutes."]}}